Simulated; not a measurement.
{"formula": "K2AuBr2Cl2", "space_group": "Fmmm", "property": "effective masses", "method": {"name": "r²SCAN+rVV10 without spin–orbit coupling or phonons, as the bare bands' conductivity masses, averaged over each edge's carriers at 300 K", "program": "The DFT code and BoltzTraP2 26.3.1", "known_error": "We have no test on magnets, whose masses depend strongly on the functional."}, "notes": ["A carrier's mass is the harmonic mean over directions.", "The distance to the next band is the least at one k-point, among the states within 0.1 eV of the edge.", "The moments are held in their order, which a real crystal may have lost at 300 K. Another order, even of nearly the same energy, can halve or double a heavy mass.", "Values are capped at 50 mₑ. A heavier mass is only rough, and the interpolation's noise can make it far too light.", "The remaining notes are on the crystal's structure and ground state.", "Without a U, the gap in r²SCAN+rVV10 of a compound with moments on an open d shell can be several times too narrow.", "r²SCAN+rVV10 can choose the wrong magnetic order, or give one to a crystal that really has none."], "caution": "Some of these results are doubtful; see the notes after them.", "values": {"electron_mass_mₑ": 1.3, "electron_masses_by_direction_mₑ": {"along b": 0.81, "along c": 0.93, "along a": "over 50"}, "electron_density_of_states_mass_mₑ": 3.4, "effective_density_of_conduction_states_at_300_K_per_cm3": 1.6e+20, "distance_to_the_next_conduction_band_of_its_spin_eV": 1.96, "hole_mass_mₑ": 1.8, "hole_masses_by_direction_mₑ": {"along b": 0.67, "along c": 5.3, "along a": "over 50"}, "hole_density_of_states_mass_mₑ": 6.6, "effective_density_of_valence_states_at_300_K_per_cm3": 4.2e+20, "distance_to_the_next_valence_band_of_its_spin_eV": 1.28}, "structure": {"cell": {"a": 8.15, "b": 9.592, "c": 10.882}, "sites": [["K", "8f", 0.25, 0.25, 0.25], ["Au", "4a", 0, 0, 0], ["Br", "8h", 0, 0.2707, 0], ["Cl", "8i", 0, 0, 0.2221]], "relaxed_in": "r²SCAN+rVV10", "starting_structure": "a calculated one from the Alexandria database"}, "ground_state": {"method": "r²SCAN+rVV10", "program": "dft", "energy_above_hull_meV_per_atom": 43, "magnetic_order": "antiferromagnetic"}, "notes_on_the_results": {"notes": ["Electrons: 0.81 mₑ along b, 0.93 along c and 200 along a, with a harmonic mean of 1.30. Their density-of-states mass, with all bands and valleys, is 3.39 mₑ. At the edge's own wavevector, the next band of its spin lies 2.67 eV higher. Among the states within 0.1 eV of the edge, that vertical distance falls to about 1.96 eV.", "Holes: 0.67 mₑ along b, 5.26 along c and 9100 along a, with a harmonic mean of 1.78. Their density-of-states mass, with all bands and valleys, is 6.58 mₑ. At the edge's own wavevector, the next band of its spin lies 1.74 eV lower. Among the states within 0.1 eV of the edge, that vertical distance falls to about 1.28 eV.", "The gap of these bands, 0.47 eV, is well under HSE06's, 1.32, so their edges may be other states than the real ones, or have other shapes.", "The magnetic cell is twice as large as the crystal's primitive cell. That folds the bands, so the next band can be the same one, brought from another wavevector.", "The remaining notes are on the crystal's structure and ground state.", "A non-collinear magnetic order, of which none was calculated, is likely to be lower."]}, "run_times": {"this_property": ["r²SCAN+rVV10 single point with band energies, 5 runs (14 atoms, 96 k-points, spin-polarised): from 17 s (bands at 32 k-points) to 52 s (bands at 320 k-points) on 16 vCPUs, summing to 2.8 min.", "BoltzTraP2, band interpolation and Boltzmann transport (14 atoms, 4 bands, 456 irreducible k-points): 2 s on 4 vCPUs (AMD EPYC).", "Together these used 45 vCPU-minutes."]}}